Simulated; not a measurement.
{"formula": "GaAl7N8", "space_group": "Cm", "property": "infrared spectrum", "method": {"name": "r²SCAN, from the harmonic vibrations at Γ and the Born charges", "program": "dft", "known_error": "In our tests of r²SCAN on 200 measured infrared and Raman lines of 41 crystals, half of the frequencies were within 1.6% and nine in ten within 7%, soft ones worst, but no intensity was compared with a measurement."}, "notes": ["By symmetry, the optical modes are 26A′ + 19A″, seen in both Raman and infrared spectra.", "The lines are at their harmonic, transverse frequencies. Stability away from Γ wasn't calculated. Intensities are areas, averaged over directions and for a mole of the formula as it's written. A relative one has the largest as 100. Brackets give the direction of the field that is absorbed. Only the main shares of the kinetic energy are given. A line with no motion named may still stretch bonds.", "The remaining notes are on the crystal's structure and ground state.", "The gap in r²SCAN is typically 20 to 30% too narrow, by our tests."], "values": {"infrared_active_lines": 45, "strongest_line_cm-1": 611, "its_intensity_km_per_mol": 4301, "total_intensity_km_per_mol": 16564, "highest_polar_longitudinal_frequency_cm-1": 904, "lines": [{"frequency_cm-1": 192, "symmetry": "A″ (∥ b)", "relative_intensity": 0, "raman_active": true, "kinetic_energy": "Ga 54%, Al 29%, N 17%"}, {"frequency_cm-1": 204, "symmetry": "A′ (⊥ b)", "relative_intensity": 0, "raman_active": true, "kinetic_energy": "Ga 54%, Al 29%, N 17%"}, {"frequency_cm-1": 213, "symmetry": "A′ (⊥ b)", "relative_intensity": 0, "raman_active": true, "kinetic_energy": "Ga 63%, Al 24%"}, {"frequency_cm-1": 238, "symmetry": "A″ (∥ b)", "relative_intensity": 0, "raman_active": true, "kinetic_energy": "Al 70%, N 29%"}, {"frequency_cm-1": 265, "symmetry": "A′ (⊥ b)", "relative_intensity": 0, "raman_active": true, "kinetic_energy": "Al 68%, N 25%"}, {"frequency_cm-1": 269, "symmetry": "A″ (∥ b)", "relative_intensity": 0, "raman_active": true, "kinetic_energy": "Al 72%, N 25%"}, {"frequency_cm-1": 282, "symmetry": "A″ (∥ b)", "relative_intensity": 0, "raman_active": true, "kinetic_energy": "Al 76%, N 24%"}, {"frequency_cm-1": 283, "symmetry": "A′ (⊥ b)", "relative_intensity": 0, "raman_active": true, "kinetic_energy": "Al 75%, N 24%"}, {"frequency_cm-1": 295, "symmetry": "A″ (∥ b)", "relative_intensity": 0, "raman_active": true, "kinetic_energy": "Al 74%, N 24%"}, {"frequency_cm-1": 304, "symmetry": "A′ (⊥ b)", "relative_intensity": 0, "raman_active": true, "kinetic_energy": "Al 78%, N 21%"}, {"frequency_cm-1": 306, "symmetry": "A′ (⊥ b)", "relative_intensity": 0, "raman_active": true, "kinetic_energy": "Al 77%, N 22%"}, {"frequency_cm-1": 306, "symmetry": "A″ (∥ b)", "relative_intensity": 0, "raman_active": true, "kinetic_energy": "Al 77%, N 23%"}, {"frequency_cm-1": 339, "symmetry": "A″ (∥ b)", "relative_intensity": 0, "raman_active": true, "kinetic_energy": "Al 78%, N 20%"}, {"frequency_cm-1": 393, "symmetry": "A′ (⊥ b)", "relative_intensity": 0, "raman_active": true, "kinetic_energy": "Al 83%"}, {"frequency_cm-1": 471, "symmetry": "A′ (⊥ b)", "relative_intensity": 1, "raman_active": true, "kinetic_energy": "Al 66%, N 21%"}, {"frequency_cm-1": 511, "symmetry": "A′ (⊥ b)", "relative_intensity": 2, "raman_active": true, "kinetic_energy": "Al 71%, N 24%"}, {"frequency_cm-1": 514, "symmetry": "A″ (∥ b)", "relative_intensity": 2, "raman_active": true, "kinetic_energy": "Al 60%, N 24%, Ga 16%"}, {"frequency_cm-1": 530, "symmetry": "A′ (⊥ b)", "relative_intensity": 2, "raman_active": true, "kinetic_energy": "Al 85%"}, {"frequency_cm-1": 562, "symmetry": "A′ (⊥ b)", "relative_intensity": 2, "raman_active": true, "kinetic_energy": "Al 80%, N 18%"}, {"frequency_cm-1": 570, "symmetry": "A′ (⊥ b)", "relative_intensity": 0, "raman_active": true, "kinetic_energy": "Al 91%"}, {"frequency_cm-1": 575, "symmetry": "A″ (∥ b)", "relative_intensity": 0, "raman_active": true, "kinetic_energy": "Al 88%"}, {"frequency_cm-1": 611, "symmetry": "A′ (⊥ b)", "relative_intensity": 100, "raman_active": true, "kinetic_energy": "N 67%, Al 32%", "motion": "stretches Al–N"}, {"frequency_cm-1": 622, "symmetry": "A′ (⊥ b)", "relative_intensity": 21, "raman_active": true, "kinetic_energy": "N 73%, Al 25%"}, {"frequency_cm-1": 630, "symmetry": "A″ (∥ b)", "relative_intensity": 11, "raman_active": true, "kinetic_energy": "N 69%, Al 29%"}, {"frequency_cm-1": 641, "symmetry": "A′ (⊥ b)", "relative_intensity": 18, "raman_active": true, "kinetic_energy": "N 71%, Al 28%", "motion": "stretches Al–N"}, {"frequency_cm-1": 657, "symmetry": "A′ (⊥ b)", "relative_intensity": 7, "raman_active": true, "kinetic_energy": "N 71%, Al 29%", "motion": "stretches Al–N"}, {"frequency_cm-1": 658, "symmetry": "A″ (∥ b)", "relative_intensity": 0, "raman_active": true, "kinetic_energy": "N 75%, Al 25%", "motion": "stretches Al–N"}, {"frequency_cm-1": 661, "symmetry": "A″ (∥ b)", "relative_intensity": 30, "raman_active": true, "kinetic_energy": "N 73%, Al 27%", "motion": "stretches Al–N"}, {"frequency_cm-1": 662, "symmetry": "A′ (⊥ b)", "relative_intensity": 23, "raman_active": true, "kinetic_energy": "N 69%, Al 31%", "motion": "stretches Al–N"}, {"frequency_cm-1": 665, "symmetry": "A″ (∥ b)", "relative_intensity": 9, "raman_active": true, "kinetic_energy": "N 72%, Al 28%", "motion": "stretches Al–N"}, {"frequency_cm-1": 668, "symmetry": "A′ (⊥ b)", "relative_intensity": 4, "raman_active": true, "kinetic_energy": "N 75%, Al 25%", "motion": "stretches Al–N"}, {"frequency_cm-1": 672, "symmetry": "A′ (⊥ b)", "relative_intensity": 38, "raman_active": true, "kinetic_energy": "N 71%, Al 29%", "motion": "stretches Al–N"}, {"frequency_cm-1": 673, "symmetry": "A″ (∥ b)", "relative_intensity": 33, "raman_active": true, "kinetic_energy": "N 69%, Al 31%", "motion": "stretches Al–N"}, {"frequency_cm-1": 676, "symmetry": "A′ (⊥ b)", "relative_intensity": 33, "raman_active": true, "kinetic_energy": "N 69%, Al 31%", "motion": "stretches Al–N"}, {"frequency_cm-1": 678, "symmetry": "A″ (∥ b)", "relative_intensity": 36, "raman_active": true, "kinetic_energy": "N 71%, Al 29%", "motion": "stretches Al–N"}, {"frequency_cm-1": 684, "symmetry": "A″ (∥ b)", "relative_intensity": 0, "raman_active": true, "kinetic_energy": "N 77%, Al 23%", "motion": "stretches Al–N"}, {"frequency_cm-1": 685, "symmetry": "A′ (⊥ b)", "relative_intensity": 9, "raman_active": true, "kinetic_energy": "N 82%, Al 18%", "motion": "stretches Al–N"}, {"frequency_cm-1": 685, "symmetry": "A″ (∥ b)", "relative_intensity": 0, "raman_active": true, "kinetic_energy": "N 69%, Al 31%", "motion": "stretches Al–N"}, {"frequency_cm-1": 726, "symmetry": "A′ (⊥ b)", "relative_intensity": 0, "raman_active": true, "kinetic_energy": "N 96%", "motion": "stretches Ga–N"}, {"frequency_cm-1": 734, "symmetry": "A′ (⊥ b)", "relative_intensity": 0, "raman_active": true, "kinetic_energy": "N 95%", "motion": "stretches Al–N"}, {"frequency_cm-1": 735, "symmetry": "A′ (⊥ b)", "relative_intensity": 0, "raman_active": true, "kinetic_energy": "N 99%", "motion": "stretches Al–N"}, {"frequency_cm-1": 736, "symmetry": "A″ (∥ b)", "relative_intensity": 0, "raman_active": true, "kinetic_energy": "N 98%", "motion": "stretches Al–N"}, {"frequency_cm-1": 736, "symmetry": "A′ (⊥ b)", "relative_intensity": 0, "raman_active": true, "kinetic_energy": "N 92%", "motion": "stretches Al–N"}, {"frequency_cm-1": 740, "symmetry": "A″ (∥ b)", "relative_intensity": 0, "raman_active": true, "kinetic_energy": "N 98%", "motion": "stretches Al–N"}, {"frequency_cm-1": 755, "symmetry": "A′ (⊥ b)", "relative_intensity": 0, "raman_active": true, "kinetic_energy": "N 93%", "motion": "stretches Al–N"}]}, "structure": {"cell": {"a": 10.018, "b": 6.231, "c": 7.364, "beta": 132.88}, "sites": [["Ga", "2a", 0, 0, 0], ["Al", "2a", 0.0854, 0, 0.6667], ["Al", "2a", 0.5012, 0, 0.0005], ["Al", "2a", 0.5827, 0, 0.666], ["Al", "4b", 0.2511, 0.2502, 0.5007], ["Al", "4b", 0.3348, 0.2494, 0.1681], ["N", "2a", 0.3109, 0, 0.0007], ["N", "2a", 0.3929, 0, 0.6667], ["N", "2a", 0.8053, 0, 1], ["N", "2a", 0.8928, 0, 0.6602], ["N", "4b", 0.0613, 0.2506, 0.5007], ["N", "4b", 0.1471, 0.2547, 0.1709]], "relaxed_in": "r²SCAN", "starting_structure": "an ordered model of a disordered alloy, made by putting other elements into a structure from the Materials Project or the Crystallography Open Database and relaxing it with the learned potential PET-OMat"}, "ground_state": {"method": "r²SCAN", "program": "dft", "energy_above_hull_meV_per_atom": 3, "magnetic_order": "none"}, "notes_on_the_results": {"notes": ["The Born charges, as means over directions and each element's atoms, are 2.57 for Ga, 2.59 for Al and −2.59 for N."]}, "run_times": {"this_property": ["r²SCAN DFPT Γ-point phonons, permittivity and Born charges with their ground state (16 atoms, 63 k-points, 63-point k-mesh for the density and further k-points of its own for the field's response): 81 s on 4 vCPUs (Intel Xeon 6975P-C)."]}}